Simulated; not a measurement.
{"reaction": "Mo(PhEt)(CO)3 → Mo(CO)3 + PhEt", "what": "Loss of PhEt from tricarbonyl(ethylbenzene)molybdenum as a neutral molecule, in the gas", "ligands": {"PhEt": "ethylbenzene", "CO": "carbonyl"}, "about": "Each species is calculated as one uncharged molecule in vacuum, in its lowest form found, whatever its form in a real solid, liquid or vapour. Molecules are chosen to fill series, and some have never been made.", "series": ["Loss of L from Mo(CO)3L as a neutral molecule, in the gas"], "method": {"program": "Our DFT code, in Gaussian basis sets, with all electrons and scalar relativity (X2C).", "structures": "Shapes, conformers and spins were searched with the learned potential OrbMol-v2. The lowest few of each spin were then relaxed in PBE0-D3(BJ), which also gave the harmonic vibrations. That used x2c-TZVPPall on C and H, and the energies' basis on other atoms.", "energies": "Single points on those structures, each with a search for lower electronic states, in x2c-TZVPPall (quadruple zeta from K on) with added diffuse functions, and with no counterpoise correction. Open shells are unrestricted, and so is a singlet where that lowers it. Each species has the spin that is lowest in ωB97M-V, which is the main method. ωB97M(2) is a double hybrid. Its second-order term can fail badly for a partly filled d shell, above all in the first row.", "CCSD(T)": "On restricted Hartree–Fock orbitals, in x2c-TZVPPall, plus MP2's change on going to x2c-QZVPPall with added diffuse functions. Hf to Hg instead have cc-pwCVTZ-PP and cc-pwCVQZ-PP, with core potentials. The valence is correlated, with any shells just under it, and the rest is frozen. It isn't extrapolated to a complete basis.", "ωB97M-V in PySCF": "A repeat in a second code, PySCF, on the same structures, in def2-TZVPPD, which has core potentials beyond Kr and otherwise no relativity.", "thermal_terms": "An ideal gas at 1 bar, of rigid rotors with PBE0-D3(BJ)'s unscaled harmonic vibrations. The entropy of modes under about 100 cm⁻¹ is damped by Grimme's formula. Only one conformer counts, so entropies and free energies of floppy molecules are rough. All the methods share these terms, and the spin–orbit shift.", "charges_and_bond_orders": "Intrinsic charges and spin populations come from our DFT code's own form of intrinsic atomic orbitals, and bond orders are Wiberg–Mayer indices in similar orbitals.", "spin_orbit_coupling": "Its shift is that of self-consistent two-component PBE0, in a triple-zeta basis with spin–orbit core potentials on heavy atoms. A light degenerate radical has its first-order lowering instead, and a free F, Cl or Br atom has its hydride's shift plus that lowering (an atom's from our DFT code's built-in PBE atom)."}, "check_against_measurements": "This reaction counts as unchecked, as the check had too few cases like it. On 25 measured binding enthalpies of neutral ligands (mostly CO on transition metals, and amines and ethers on group 13), ωB97M-V is off by a mean of 13 kJ/mol (12%), and misses the marks that were set beforehand.", "check_of_the_search": "Of 139 random reactions that were searched again, with 2.5 times the effort and other random starts, 0 of 263 species and 2 of 32 saddles came out over 4 kJ/mol lower. The largest fall in a barrier was 41 kJ/mol (13%). The reaction enthalpies moved by a mean of 0.1 kJ/mol (0.04%). That leaves out 1 whose repeat hadn't ended.", "products_less_reactants": {"enthalpy_at_298_K_kJ_per_mol": {"ωB97M-V": 270.1, "PBE0-D3(BJ)": 258.8, "r²SCAN-D4": 253.2, "ωB97M(2)": 303.7, "CCSD(T)": 288.5, "ωB97M-V in PySCF": 275.9}, "agreement": "The 6 values agree on its sign. They span 51 kJ/mol, or 19% of ωB97M-V's.", "its_parts_kJ_per_mol": {"ωB97M-V electronic energy": 274.7, "spin–orbit shift": -0.1, "PBE0-D3(BJ) zero-point energy": -4.3, "heating to 298 K": -0.2}, "PBE0-D3(BJ)_entropy_at_298_K_J_per_mol_K": 187, "ωB97M-V_Gibbs_energy_at_1_bar_kJ_per_mol": {"298 K": 214, "500 K": 174, "700 K": 135}, "D3(BJ)_dispersion's_part_of_PBE0's_value_kJ_per_mol": 22.6}, "the_broken_bond_in_PBE0-D3(BJ)": {"ligand": "PhEt", "binds": "by 6 of its 6 possible donor atoms", "distances_Å": {"Mo–C": [2.324, 2.324, 2.341, 2.352, 2.352, 2.358]}, "sum_of_those_bonds'_orders": 1.43, "ligand's_intrinsic_charge_e": -0.04, "ligand's_Bader_charge_e": -0.18, "electronic_energy_to_part_the_unrelaxed_fragments_kJ_per_mol": 293, "their_relaxation_afterwards_kJ_per_mol": {"the rest": -18, "the ligand": -10}}, "ceilings_on_the_rate": {"method": "A rough ceiling, as no path was searched: the equilibrium constant, times the rate at which the two products would rejoin if every collision of hard spheres 5 Å across did so, and at most kT/h. A barrier to rejoining, a change of spin or the need to line up makes the real rate lower, perhaps by powers of ten. It's the forward rate alone, in the high-pressure limit, so a small molecule at a reactor's pressure can be far slower, and a surface far faster. The rates aren't checked against measurements, and an error of 10 kJ/mol changes one 8-fold at 300 °C. The methods share their entropies, whose error can be tenfold too, and isn't in the spread.", "200 °C": {"log10_of_the_rate_per_s": {"ωB97M-V": -10.2, "PBE0-D3(BJ)": -8.9, "r²SCAN-D4": -8.3, "ωB97M(2)": -13.9, "CCSD(T)": -12.2}, "spread_across_methods_in_powers_of_ten": 5.6, "in_ωB97M-V": {"set_by": "the products' parting", "ΔH_kJ_per_mol": 267, "log10_of_the_prefactor_of_exp(−ΔH/RT)_per_s": 19.3}}, "300 °C": {"log10_of_the_rate_per_s": {"ωB97M-V": -5.0, "PBE0-D3(BJ)": -3.9, "r²SCAN-D4": -3.4, "ωB97M(2)": -8.0, "CCSD(T)": -6.6}, "spread_across_methods_in_powers_of_ten": 4.6, "in_ωB97M-V": {"set_by": "the products' parting", "ΔH_kJ_per_mol": 265, "log10_of_the_prefactor_of_exp(−ΔH/RT)_per_s": 19.2}}, "400 °C": {"log10_of_the_rate_per_s": {"ωB97M-V": -1.3, "PBE0-D3(BJ)": -0.4, "r²SCAN-D4": 0.0, "ωB97M(2)": -3.9, "CCSD(T)": -2.7}, "spread_across_methods_in_powers_of_ten": 3.9, "in_ωB97M-V": {"set_by": "the products' parting", "ΔH_kJ_per_mol": 264, "log10_of_the_prefactor_of_exp(−ΔH/RT)_per_s": 19.1}}}, "species": [{"species": "Mo(PhEt)(CO)3", "name": "tricarbonyl(ethylbenzene)molybdenum", "formula": "C11H10MoO3", "spin": "singlet", "spins_tried": ["singlet", "triplet", "quintet"], "starts_relaxed": {"by the learned potential": 46, "by DFT, until clearly higher": 7}, "in_PBE0-D3(BJ)": {"bonds_to_the_centre": [{"ligand": "PhEt", "count": 1, "binds": "by 6 of its 6 possible donor atoms", "distances_Å": {"Mo–C": [2.324, 2.324, 2.341, 2.352, 2.352, 2.358]}, "sum_of_those_bonds'_orders": 1.43, "ligand's_intrinsic_charge_e": -0.04}, {"ligand": "CO", "count": 3, "distances_Å": {"Mo–C": 1.969}, "bond_order": 1.09, "relaxed_force_constant_N_per_m": 283, "ligand's_intrinsic_charge_e": -0.1}], "angles_degrees": {"C–Mo–C": [87], "C–Mo–PhEt": [126, 128]}, "centre's_charge_e": {"intrinsic": 0.34, "Bader": 1.2}, "dipole_moment_D": 6.27, "highest_filled_level_eV": -6.01, "orbital_gap_eV": 4.64, "zero_point_energy_kJ_per_mol": 484.1, "entropy_at_298_K_J_per_mol_K": 511, "strongest_harmonic_infrared_bands_[cm⁻¹,km/mol]": [[527, 56], [599, 67], [635, 63], [2023, 2192], [2085, 1380]], "atoms_Å": "Mo 0.000 0.000 0.000; C -0.309 4.486 1.653; C -0.064 3.436 0.576; C -0.235 2.047 1.111; C -1.507 1.429 1.104; C -1.664 0.125 1.618; C -0.582 -0.551 2.217; C 0.684 0.068 2.220; C 0.854 1.371 1.709; H 0.387 4.366 2.485; H -1.322 4.409 2.053; H -0.182 5.490 1.248; H 0.945 3.541 0.172; H -0.752 3.585 -0.258; H -2.349 1.941 0.658; H -2.631 -0.356 1.563; H -0.710 -1.545 2.620; H 1.535 -0.458 2.632; H 1.829 1.839 1.730; C -1.138 -1.157 -1.115; O -1.821 -1.830 -1.746; C 1.484 -1.215 -0.446; O 2.358 -1.921 -0.681; C 0.442 0.985 -1.644; O 0.695 1.598 -2.581"}}, {"species": "Mo(CO)3", "name": "tricarbonylmolybdenum", "formula": "C3MoO3", "spin": "singlet", "spins_tried": ["singlet", "triplet", "quintet"], "starts_relaxed": {"by the learned potential": 42, "by DFT, until clearly higher": 17}, "in_PBE0-D3(BJ)": {"bonds_to_the_centre": [{"ligand": "CO", "count": 3, "distances_Å": {"Mo–C": 1.895}, "bond_order": 1.38, "relaxed_force_constant_N_per_m": 355, "ligand's_intrinsic_charge_e": -0.08}], "angles_degrees": {"C–Mo–C": [86]}, "centre's_charge_e": {"intrinsic": 0.23, "Bader": 1.05}, "dipole_moment_D": 6.35, "highest_filled_level_eV": -6.49, "orbital_gap_eV": 4.13, "zero_point_energy_kJ_per_mol": 66.9, "entropy_at_298_K_J_per_mol_K": 348, "strongest_harmonic_infrared_bands_[cm⁻¹,km/mol]": [[107, 3], [434, 11], [516, 36], [1985, 2581], [2091, 407]], "atoms_Å": "Mo 0.000 0.000 0.000; C -0.171 1.310 -1.358; O -0.238 2.114 -2.182; C 1.141 1.243 0.862; O 1.852 2.007 1.352; C 1.549 -0.564 -0.934; O 2.502 -0.870 -1.507"}}, {"species": "PhEt", "name": "ethylbenzene", "formula": "C8H10", "smiles": "CCc1ccccc1", "spin": "singlet"}], "run_times": ["search over shapes, conformers and spins, with the learned potential OrbMol-v2, 3 runs (7 to 25 atoms): 34 to 292 s each on 4 vCPUs (AMD EPYC).", "PBE0-D3(BJ) relaxations and vibrations, in our DFT code (25 atoms): 1,285 s on 16 vCPUs (AMD EPYC).", "single points in four functionals, with PBE0's charges and bond orders, in our DFT code (25 atoms): 157 s on 16 vCPUs (AMD EPYC).", "PBE0-D3(BJ) relaxations and vibrations, in our DFT code (7 atoms): 2,361 s on 4 vCPUs (AMD EPYC).", "single points in four functionals, with PBE0's charges and bond orders, in our DFT code (7 atoms): 127 s on 4 vCPUs (AMD EPYC).", "PBE0-D3(BJ) relaxations and vibrations, in our DFT code (18 atoms): 66 s on 8 vCPUs (AMD EPYC).", "single points in four functionals, with PBE0's charges and bond orders, in our DFT code (18 atoms): 55 s on 8 vCPUs (AMD EPYC).", "PBE0 single points without and with spin–orbit coupling, in our DFT code (25 atoms): 21 s on 8 vCPUs (AMD EPYC).", "CCSD(T) in a triple-zeta basis, and MP2 in a quadruple-zeta one, in our DFT code (25 atoms): 73 s on one H200.", "PBE0 single points without and with spin–orbit coupling, in our DFT code, 2 runs (7 to 18 atoms): 7 to 8 s each on 4 vCPUs (AMD EPYC).", "CCSD(T) in a triple-zeta basis, and MP2 in a quadruple-zeta one, in our DFT code, 2 runs (7 to 18 atoms): 45 to 154 s each on 16 vCPUs (AMD EPYC).", "PBE0-D3(BJ) single points of the two unrelaxed fragments, in our DFT code (7 atoms): 19 s on 8 vCPUs (AMD EPYC)."]}